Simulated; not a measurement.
{"formula": "BaNiO3", "space_group": "P6_3/mmc", "property": "point defect", "of": {"defect": "O vacancy"}, "method": {"name": "HSE06 supercell at one k-point, with the atoms held where r²SCAN left them after a search in PBEsol, and corrected for its size", "program": "VASP 6.6.1, with our DFT code for the band gap and the permittivities, and pydefect 0.10.1 for the correction", "known_error": "Seven anion vacancies' levels were 0.5 eV from measured ones on average."}, "notes": ["Charges from +2 to −2 were calculated, in a supercell of 60 atoms whose images lie 9.6 Å apart. There, at one mean-value k-point, away from Γ, VASP relaxed nine defect structures with PBEsol, and then, with r²SCAN, the best at each charge that the defect held. A relaxation stops, often at its first step in the second functional, once it is predicted to gain under 4 meV more in the first or 8 meV in the second, and that gain is counted. One that runs out of steps may have up to 50 meV left. The size correction (after Kumagai and Oba) uses a static permittivity of 12 to 103 by axis.", "The host's Ni may turn high-spin beside a defect, which wasn't sought, so lower states may have been missed.", "In such a compound of Ni, HSE06's gap may be too wide as well as too narrow, and the levels' depths err with it.", "The remaining notes are on the crystal's structure and ground state.", "The gap in r²SCAN is typically 20 to 30% too narrow, by our tests."], "caution": "Some of these results are doubtful; see the notes after them.", "structure": {"cell": {"a": 5.65, "c": 4.779}, "sites": [["Ba", "2c", "1/3", "2/3", 0.25], ["Ni", "2a", 0, 0, 0], ["O", "6h", 0.8533, 0.7066, 0.25]], "relaxed_in": "r²SCAN", "starting_structure": "a calculated one from the Materials Project"}, "values": {"host_band_gap_eV": 3.25}, "ground_state": {"method": "r²SCAN", "program": "our DFT code", "energy_above_hull_meV_per_atom": 0, "magnetic_order": "none"}, "notes_on_the_results": {"notes": ["VASP then ran HSE06 on four of the defect's structures and on the perfect cell, with the atoms held. Those are the states that were stable in r²SCAN or might become so, and the hybrid hasn't tested any other charge. The valence-band top is the perfect cell's highest level, moved by r²SCAN's step from its k-point to the true top, and the gap of 3.3 eV is HSE06's by our DFT code.", "In a hybrid, at least one of this crystal's defects came out stable throughout the gap with its spin spread over many atoms. So the host's own atoms probably take moments in any cell that has spin, which then lies far too low beside those that were run without it. No charge or level here is settled.", "As the Fermi level rises through the gap, the defect's charge seems to go from +2 to +1, then 0, then −1. (+2/+1) isn't settled, and came out 0.80 eV above the valence-band top and 2.45 eV below the conduction-band bottom. (+1/0) isn't settled, and came out 1.68 eV above the valence-band top and 1.57 eV below the conduction-band bottom. (0/−1) isn't settled, and came out 1.77 eV above the valence-band top and 1.48 eV below the conduction-band bottom.", "Counting from the valence-band top, the study from r²SCAN's energies, in the same gap, has (+2/+1) at 1.10 eV; (+1/0) at 1.80 eV; (0/−1) at 2.46 eV.", "At a charge of +2, its 2 nearest Ni (at first 1.87 Å away) move about 0.1 Å outwards. At a charge of +1, with one unpaired electron and 68% of the atoms' spin on two Ni, its 2 nearest Ni (at first 1.87 Å away) move about 0.1 Å outwards. At a charge of 0, its 2 nearest Ni (at first 1.87 Å away) move about 0.05 Å outwards. At a charge of −1, with one unpaired electron and 75% of the atoms' spin on two Ni, its 2 nearest Ni (at first 1.87 Å away) move about 0.05 Å inwards.", "The remaining notes are on the crystal's structure and ground state.", "The crystal's relaxation began in space group P6_3mc with 10 atoms in the primitive cell, and ended within 0.03 Å of the higher symmetry of space group P6_3/mmc."]}, "run_times": {"this_property": ["Our DFT code, r²SCAN single point (10 atoms, 80 k-points): 7 s on 4 vCPUs (AMD EPYC).", "Our DFT code, HSE06 single point with band energies (10 atoms, 80 k-points, bands at 2 k-points): 26 s on 16 vCPUs (AMD EPYC).", "Our DFT code, r²SCAN single point with band energies (10 atoms, 150 k-points, bands at 4 k-points): 11 s on 4 vCPUs (AMD EPYC).", "Our DFT code, r²SCAN DFPT Γ-point phonons, permittivity and Born charges with their ground state (10 atoms, 150 k-points, further k-points of its own for the field's response): 18 s on 16 vCPUs (AMD EPYC).", "Our DFT code, r²SCAN DFPT Γ-point phonons with their ground state (10 atoms, 576 k-points): 32 s on 16 vCPUs (AMD EPYC).", "pydefect, finite-size charge corrections, 13 runs: 2 to 3 s each on 4 vCPUs (AMD EPYC), summing to 32 s.", "Its runs, timed or not, include those on the perfect crystal, and the semilocal search for the defect's structures."]}}